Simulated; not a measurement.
{"formula": "ZrMn12", "space_group": "C2", "property": "relaxed structure and formation energy", "method": {"name": "r²SCAN", "program": "dft", "known_error": "On magnetic metals in our tests, it missed measured formation enthalpies by 0.08 eV per atom and volumes by 2% on average. Its competing phases and elements may have used any of our builds. Put on one zero, their energies agreed within 0.13 meV per atom in nine of ten, but about one magnetic run in fifty ended in another state."}, "notes": ["A learned potential took the relaxation's first steps, and DFT finished it. No distortion of lower symmetry was looked for, except any that an order of spins or orbitals brings, so the crystal may be unstable against one.", "The hull is built from a list of measured and predicted phases of these elements, in the same method. Most of those were relaxed by a learned potential and then loosely by DFT, which in a few left the potential's cell as it was.", "In our tests the cohesive energies of 22 transition metals missed by 0.4 eV per atom on average, and a compound carries its elements' errors in proportion.", "The states at the Fermi level are averaged over about 0.1 eV.", "A label such as Mn1 counts that element's sites, in the structure's order.", "The formation energy is relative to ω-Zr (lower in r²SCAN than its usual form) and antiferromagnetic δ-Mn (lower in r²SCAN than its usual form).", "A non-collinear magnetic order, of which none was calculated, may be lower.", "r²SCAN can give a metal moments that are too large, or that the real one lacks, and can choose the wrong order.", "r²SCAN's large moments on Mn made several metals' volumes over 5% too large in our tests."], "structure": {"cell": {"a": 12.445, "b": 4.936, "c": 8.86, "beta": 134.36}, "sites": [["Zr", "2a", 0, 0, 0], ["Mn", "4c", 0.0009, 0.5045, 0.2075], ["Mn", "4c", 0.0026, 0.0069, 0.3569], ["Mn", "4c", 0.1437, 0.5343, 0.6441], ["Mn", "4c", 0.2166, 0.5416, 0.2182], ["Mn", "4c", 0.2443, 0.8222, 0.9982], ["Mn", "4c", 0.2464, 0.7781, 0.4968]], "relaxed_in": "r²SCAN", "before_relaxation": {"source": "a calculated one, made by putting other elements into a structure from the Materials Project or the Crystallography Open Database and relaxing it with the learned potential PET-OMat", "space_group": "I4/mmm", "cell": {"a": 8.211, "c": 4.558}, "sites": [["Zr", "2a", 0, 0, 0], ["Mn", "8f", 0.25, 0.25, 0.25], ["Mn", "8i", 0.3631, 0, 0], ["Mn", "8j", 0.2773, 0.5, 0]]}}, "values": {"formation_energy_eV_per_atom": 0.012, "energy_above_hull_meV_per_atom": 52, "cohesive_energy_eV_per_atom": 3.41, "band_gap_eV": 0.0, "states_at_fermi_level_per_eV_per_atom": 0.53, "unenhanced_sommerfeld_coefficient_mJ_per_K2_per_mol_of_atoms": 1.24, "density_g_per_cm3": 6.41, "volume_Å3_per_atom": 14.97, "magnetic_order": "antiferromagnetic", "kind_of_order_is_decided_in_this_method": true, "net_moment_μB_per_formula_unit": 0.0, "dimensions_of_bonding": 3, "is_polar": true, "nearest_neighbours_Å": {"Mn–Mn": 2.47, "Zr–Mn": 2.97}, "neighbours": {"Zr": "20 Mn at 2.97 to 3.55 Å", "Mn1": "10 Mn at 2.48 to 2.92 Å and 2 Zr at 3.06 and 3.09 Å [distorted icosahedron]", "Mn2 and Mn3": "13 Mn at 2.56 to 3.18 Å and 1 Zr at 3.14 to 3.17 Å", "Mn4": "10 Mn at 2.51 to 2.84 Å and 2 Zr at 2.97 and 3.30 Å [distorted icosahedron]", "Mn5": "10 Mn at 2.47 to 2.93 Å and 1 Zr at 3.17 Å", "Mn6": "10 Mn at 2.47 to 2.75 Å and 2 Zr at 3.33 and 3.47 Å [icosahedron]"}, "lowest_mixture_of_other_formulas": [{"formula": "Mn", "share_of_atoms": 0.769}, {"formula": "ZrMn2", "space_group": "P6_3/mmc", "share_of_atoms": 0.231, "formation_energy_eV_per_atom": -0.171, "structure_is_from": "the Materials Project"}], "energy_above_that_mixture_meV_per_atom": 52}, "notes_on_the_results": {"notes": ["The crystal's relaxation began in space group I4/mmm with 13 atoms in the primitive cell, and didn't keep that symmetry.", "No other structure of this formula was found to lie lower."]}, "run_times": {"relaxation_and_ground_state": ["The learned potential PET-OMat, first guess at the structure, which DFT may not use (13 atoms): 6 s on 4 vCPUs (AMD EPYC).", "r²SCAN single point, 3 runs (13 atoms, spin-polarised): from 49 s (256 k-points, light settings) to 5.0 min (81 k-points) on 4 vCPUs (AMD EPYC), summing to 6.7 min.", "r²SCAN single point (13 atoms, 320 k-points, spin-polarised, light settings): 2.6 min on 16 vCPUs (AMD EPYC).", "r²SCAN relaxation, 16 runs (spin-polarised): from 12 s (13 atoms, 180 k-points, 3 steps) to 5.5 min (26 atoms, 128 k-points, 15 steps) on 16 vCPUs (AMD EPYC), summing to 16 min.", "r²SCAN single point, 14 runs (13 atoms, light settings): from 10 s (256 k-points) to 27 s (320 k-points, spin-polarised) on 4 vCPUs (AMD EPYC), summing to 5.0 min.", "r²SCAN single point, 61 runs (spin-polarised): from 9 s (13 atoms, 256 k-points, light settings) to 96 s (13 atoms, 500 k-points) on 16 vCPUs (AMD EPYC), summing to 27 min.", "r²SCAN single point, with its SCF unconverged (13 atoms, 320 k-points, spin-polarised, light settings): 4.4 min on 4 vCPUs (AMD EPYC).", "r²SCAN single point with band energies, 2 runs (13 atoms, 500 k-points, bands at 332 k-points, spin-polarised): 2.1 to 2.6 min each on 16 vCPUs (AMD EPYC).", "Together these used 14 vCPU-hours."]}}